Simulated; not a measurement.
{"material": "amorphous SiO₂/largely crystalline HfO₂ with an oxide layer of 50% Ca and 50% Sn", "family": "dipole layers between amorphous silica and largely crystalline hafnia", "design": {"dopant": "Sn", "codopant": "Ca", "share": 50}, "added_cations_1e14_per_cm2": {"Ca": 3.63, "Sn": 3.63}, "method": "Learned potentials made this structure. NEP89 quenched the two films, and PET-MAD relaxed them, and then, with every mass set to 25 u, melted the middle of the stack at 5000 K, held it at 3200 K for 4.5 ps, cooled it to 1400 K in 9 ps and then to 100 K, and relaxed it. r²SCAN at 500 eV (PAW, Γ point, dipole correction) then relaxed it for up to 12 steps, towards 0.12 eV/Å. Atoms tagged 0 stayed where the potentials put them, and those tagged 2 moved as one body. The undoped stacks' and crystalline oxides' values were calculated beforehand in the DFT code, with the same PAW files. A threshold shift is the vacuum step of a blank, which is the same stack with a layer of HfO₂, less this stack's.", "check_against_measurements": "This method missed its check: for six elements, differences between mean shifts were 0.32 V off, where 0.25 was allowed and predicting no change gives 0.44. That supports a large change's direction, and not its size. The other quantities are unchecked. No measured shift was compared for Ca. No measured shift was compared for Sn.", "limits": "There is no silicon channel, gate metal or fixed charge, and the layer was put at the interface by hand. The potentials have no explicit long-range electrostatics. PET-MAD's energies favour large dipoles more than r²SCAN's do, so it probably exaggerates differences between layers. The slab's free faces can set its gap. The melt's height is fixed by an assumed volume for each oxide, which the added thickness mostly repeats.", "note": "This is one small glass. Its step scatters from glass to glass by 0.6 to 1.2 V, depending on the layer, so only the mean of many is a prediction. A state's shares are as the DFT code divides it among the atoms, and another division would give other shares.", "zero_of_the_shifts": "The blank only adds HfO₂ to HfO₂, which should shift nothing, yet its vacuum step lies 0.26 ± 0.05 V from that of the stack with no layer, for an unknown cause. So the zero of these shifts is unsure by about that much, and those from the blank were mostly more negative than the measured ones.", "threshold_shift_of_all_cells_V": {"mean": -0.522, "standard_error": 0.074, "cells": 123, "mean_from_the_stack_with_no_layer": -0.273}, "r2SCAN": {"vacuum_step_hafnia_less_silica_eV": -2.034, "slab_gap_eV": 2.518, "highest_filled_state_shares": {"O": 0.95, "Si": 0.04, "Hf": 0.0, "Ca": 0.01, "Sn": 0.0}, "lowest_empty_state_shares": {"O": 0.59, "Si": 0.03, "Hf": 0.08, "Ca": 0.02, "Sn": 0.29}, "threshold_shift_V": 0.619, "largest_force_left_eV_per_angstrom": 0.086, "dopants": {"Ca": {"effective_coordination_number": 5.14, "oxygen_bond_angstrom": 2.402, "share_of_its_oxygens_on_Si": 0.7, "share_of_its_oxygens_on_Hf": 0.4}, "Sn": {"effective_coordination_number": 4.9, "oxygen_bond_angstrom": 2.022, "share_of_its_oxygens_on_Si": 0.47, "share_of_its_oxygens_on_Hf": 0.53}}, "Si_O_Si_bridges": 42, "oxygens_on_one_Si": 13, "O_O_bonds": 0}, "structure_from_the_learned_potentials": {"cell_angstrom": [10.5, 10.5, 29.0], "elements": "O O O O O Si Si O Si Si Si O Si Si O O O Si O Si Si O O Si Si Si O O O O O Si O O O O O O O O Si O O O Si O O O O O O O O Si O O O Si Si O Si Si Si O Si O Si O O O O O Hf O O O Hf O Hf O O O O O O O Hf O O O Hf Hf O O O O Hf O O O O O O Hf Hf O Hf O Hf O O Hf O O Hf Hf O O Hf O Hf O Hf O Hf O Hf O O Hf O Hf O O Hf O O O O O O O Hf Hf Ca O O O O O O O Sn Ca Ca O Sn O Sn Sn O Ca O O", "tags": "10101100000011110010110100110001001100111010000101011100101101001011011021122222121211221221222121211111111222211122211221121112221212122121121111111111111111111111", "positions_angstrom": [[9.977, 10.106, 9.954], [6.463, 9.793, 5.318], [6.725, 6.182, 14.424], [7.145, 3.904, 5.699], [6.664, 4.353, 17.867], [9.327, 0.833, 9.078], [5.062, 9.721, 6.156], [4.737, 3.018, 6.242], [2.286, 0.317, 6.236], [1.471, 7.931, 7.505], [6.609, 5.971, 8.592], [3.157, 4.156, 7.972], [2.119, 5.876, 11.79], [9.443, 6.177, 11.452], [1.356, 8.343, 9.073], [4.129, 4.176, 18.105], [5.326, 6.929, 8.217], [5.747, 4.28, 6.434], [7.884, 3.68, 14.36], [3.699, 2.698, 7.432], [0.436, 8.791, 10.31], [4.539, 1.513, 11.327], [3.79, 0.089, 5.6], [7.339, 4.953, 13.495], [8.681, 3.822, 6.267], [6.807, 9.943, 8.586], [1.112, 9.405, 11.714], [3.729, 9.728, 12.476], [4.597, 8.189, 6.047], [6.177, 4.528, 7.985], [0.676, 4.201, 8.611], [3.566, 1.663, 10.004], [8.748, 3.639, 7.887], [8.982, 10.395, 5.379], [10.33, 7.357, 10.68], [5.554, 7.602, 12.045], [1.889, 9.407, 6.948], [8.011, 6.479, 7.871], [9.755, 2.26, 9.844], [7.693, 0.729, 9.084], [2.175, 4.268, 9.263], [4.516, 2.015, 8.651], [6.039, 4.642, 12.601], [9.978, 0.842, 7.596], [9.97, 1.032, 5.98], [5.452, 10.163, 7.696], [8.366, 7.775, 5.556], [2.559, 3.026, 10.246], [2.732, 6.909, 7.253], [10.28, 10.143, 16.015], [0.962, 0.732, 5.372], [2.641, 7.4, 12.03], [2.456, 0.543, 10.016], [2.389, 8.867, 12.608], [9.45, 2.54, 5.62], [2.49, 1.681, 7.11], [8.189, 7.36, 11.632], [7.912, 9.303, 5.897], [4.008, 0.839, 12.721], [6.65, 8.899, 9.886], [9.066, 6.73, 6.611], [6.743, 7.592, 10.942], [4.341, 6.862, 6.908], [4.889, 5.607, 6.002], [9.5, 0.884, 15.234], [9.337, 5.275, 5.929], [9.704, 3.826, 9.196], [5.074, 0.982, 13.93], [0.046, 7.358, 6.941], [2.29, 5.58, 10.197], [6.658, 6.143, 10.158], [7.828, 9.237, 7.531], [9.563, 9.389, 22.142], [1.001, 6.054, 15.919], [6.779, 2.447, 19.715], [0.176, 0.639, 21.862], [6.895, 7.638, 23.232], [5.743, 2.389, 23.672], [4.304, 2.387, 22.152], [2.935, 9.38, 23.614], [6.808, 9.274, 19.701], [0.491, 5.889, 23.678], [2.574, 1.398, 13.207], [5.744, 5.892, 23.672], [9.191, 3.964, 18.069], [9.302, 2.418, 20.055], [6.895, 4.14, 23.238], [2.934, 5.884, 23.626], [4.058, 9.435, 19.921], [0.177, 4.137, 21.865], [9.56, 2.389, 22.144], [2.703, 7.751, 19.449], [2.898, 0.637, 21.667], [5.424, 4.137, 21.856], [2.935, 2.379, 23.631], [6.191, 2.464, 16.29], [9.562, 5.889, 22.14], [4.12, 0.686, 17.949], [0.492, 2.386, 23.682], [1.189, 3.992, 17.869], [6.59, 0.613, 18.016], [4.044, 2.367, 19.961], [4.192, 7.574, 18.055], [5.346, 2.376, 18.306], [10.444, 5.696, 17.71], [9.561, 7.686, 17.883], [0.121, 9.527, 18.042], [5.425, 7.635, 21.846], [4.306, 5.885, 22.151], [2.901, 7.625, 21.666], [8.182, 2.393, 23.61], [8.112, 7.608, 19.501], [9.345, 0.621, 18.243], [3.965, 5.903, 20.029], [1.643, 7.634, 23.251], [1.642, 4.134, 23.258], [8.151, 4.139, 21.653], [1.504, 9.415, 19.603], [5.348, 5.908, 18.497], [8.151, 0.643, 21.652], [6.892, 0.64, 23.235], [9.315, 5.854, 19.858], [2.708, 0.683, 19.465], [8.182, 9.39, 23.602], [2.594, 4.201, 19.441], [1.536, 2.41, 19.809], [7.904, 0.572, 19.586], [2.899, 4.127, 21.674], [0.492, 9.387, 23.679], [4.308, 9.385, 22.144], [1.548, 6.118, 19.109], [1.644, 0.635, 23.253], [1.851, 8.443, 17.288], [0.179, 7.64, 21.857], [7.919, 4.187, 19.642], [5.744, 9.389, 23.665], [8.183, 5.893, 23.604], [9.316, 9.309, 19.958], [8.153, 7.637, 21.65], [6.738, 7.438, 17.895], [6.731, 5.888, 19.937], [5.422, 0.639, 21.85], [0.052, 2.333, 18.393], [5.416, 9.369, 18.223], [7.647, 7.628, 15.841], [5.779, 9.37, 16.164], [4.087, 6.779, 15.002], [1.381, 0.821, 17.81], [9.288, 4.937, 10.299], [8.982, 5.476, 16.122], [8.782, 5.334, 12.798], [8.035, 0.293, 14.858], [7.914, 3.717, 16.342], [10.354, 4.647, 14.321], [0.978, 1.306, 11.574], [10.458, 1.334, 14.022], [4.858, 6.152, 13.232], [0.564, 5.632, 12.277], [6.217, 0.652, 15.464], [2.384, 7.439, 15.666], [3.173, 5.104, 12.748], [1.796, 0.513, 15.146], [1.967, 8.823, 14.214], [9.416, 2.262, 16.219]]}, "structure_after_r2SCAN": {"cell_angstrom": [10.5, 10.5, 29.0], "elements": "O O O O O Si Si O Si Si Si O Si Si O O O Si O Si Si O O Si Si Si O O O O O Si O O O O O O O O Si O O O Si O O O O O O O O Si O O O Si Si O Si Si Si O Si O Si O O O O O Hf O O O Hf O Hf O O O O O O O Hf O O O Hf Hf O O O O Hf O O O O O O Hf Hf O Hf O Hf O O Hf O O Hf Hf O O Hf O Hf O Hf O Hf O Hf O O Hf O Hf O O Hf O O O O O O O Hf Hf Ca O O O O O O O Sn Ca Ca O Sn O Sn Sn O Ca O O", "tags": "10101100000011110010110100110001001100111010000101011100101101001011011021122222121211221221222121211111111222211122211221121112221212122121121111111111111111111111", "positions_angstrom": [[9.998, 10.156, 9.941], [6.463, 9.793, 5.318], [6.6, 5.742, 14.228], [7.145, 3.904, 5.699], [6.476, 4.5, 17.257], [9.309, 0.862, 9.061], [5.062, 9.721, 6.156], [4.737, 3.018, 6.242], [2.286, 0.317, 6.236], [1.471, 7.931, 7.505], [6.609, 5.971, 8.592], [3.157, 4.156, 7.972], [2.076, 5.877, 11.695], [9.405, 6.228, 11.332], [1.407, 8.352, 9.067], [3.905, 4.194, 17.496], [5.326, 6.929, 8.217], [5.747, 4.28, 6.434], [7.832, 3.413, 13.85], [3.699, 2.698, 7.432], [0.421, 8.805, 10.241], [4.58, 1.554, 11.221], [3.79, 0.089, 5.6], [7.261, 4.723, 13.076], [8.681, 3.822, 6.267], [6.807, 9.943, 8.586], [1.135, 9.324, 11.652], [3.816, 9.697, 12.216], [4.597, 8.189, 6.047], [6.177, 4.528, 7.985], [0.676, 4.201, 8.611], [3.555, 1.668, 9.957], [8.748, 3.639, 7.887], [8.982, 10.395, 5.379], [10.2, 7.406, 10.482], [5.577, 7.545, 12.067], [1.889, 9.407, 6.948], [8.011, 6.479, 7.871], [9.741, 2.282, 9.832], [7.683, 0.744, 9.068], [2.168, 4.256, 9.238], [4.516, 2.015, 8.651], [5.949, 4.546, 12.165], [9.978, 0.842, 7.596], [9.97, 1.032, 5.98], [5.452, 10.163, 7.696], [8.366, 7.775, 5.556], [2.527, 3.014, 10.219], [2.732, 6.909, 7.253], [10.23, 10.226, 15.496], [0.962, 0.732, 5.372], [2.726, 7.342, 11.978], [2.482, 0.52, 9.957], [2.486, 8.854, 12.465], [9.45, 2.54, 5.62], [2.49, 1.681, 7.11], [8.193, 7.447, 11.696], [7.912, 9.303, 5.897], [4.006, 0.802, 12.536], [6.648, 8.934, 9.906], [9.066, 6.73, 6.611], [6.756, 7.633, 10.951], [4.341, 6.862, 6.908], [4.889, 5.607, 6.002], [9.506, 1.013, 14.75], [9.337, 5.275, 5.929], [9.702, 3.834, 9.168], [4.99, 1.01, 13.778], [0.046, 7.358, 6.941], [2.286, 5.601, 10.117], [6.724, 6.199, 10.147], [7.828, 9.237, 7.531], [9.334, 9.442, 21.533], [0.975, 6.079, 15.518], [6.546, 2.495, 19.034], [-0.053, 0.692, 21.254], [6.666, 7.691, 22.624], [5.514, 2.442, 23.064], [4.075, 2.44, 21.544], [2.706, 9.433, 23.006], [6.575, 9.331, 19.109], [0.262, 5.942, 23.069], [2.553, 1.295, 13.01], [5.515, 5.945, 23.064], [8.979, 4.044, 17.539], [9.05, 2.449, 19.466], [6.667, 4.192, 22.629], [2.705, 5.936, 23.017], [3.843, 9.44, 19.273], [-0.052, 4.19, 21.257], [9.332, 2.442, 21.536], [2.428, 7.834, 18.874], [2.669, 0.69, 21.058], [5.195, 4.19, 21.248], [2.706, 2.432, 23.022], [6.146, 2.521, 15.818], [9.333, 5.942, 21.532], [3.872, 0.744, 17.286], [0.263, 2.439, 23.073], [0.984, 4.026, 17.323], [6.362, 0.593, 17.374], [3.836, 2.399, 19.361], [3.861, 7.585, 17.318], [5.086, 2.424, 17.662], [10.282, 5.763, 17.164], [9.274, 7.737, 17.28], [-0.121, 9.558, 17.521], [5.196, 7.688, 21.238], [4.078, 5.938, 21.543], [2.672, 7.678, 21.058], [7.954, 2.446, 23.001], [7.865, 7.648, 18.915], [9.094, 0.664, 17.65], [3.764, 5.973, 19.4], [1.415, 7.687, 22.643], [1.413, 4.187, 22.649], [7.922, 4.192, 21.044], [1.249, 9.503, 19.131], [5.115, 5.943, 17.852], [7.922, 0.696, 21.044], [6.663, 0.692, 22.627], [9.075, 5.925, 19.289], [2.493, 0.732, 18.886], [7.954, 9.442, 22.994], [2.378, 4.241, 18.861], [1.326, 2.461, 19.26], [7.67, 0.634, 18.986], [2.67, 4.18, 21.065], [0.264, 9.44, 23.071], [4.079, 9.438, 21.535], [1.327, 6.139, 18.623], [1.415, 0.688, 22.645], [1.566, 8.436, 16.919], [-0.05, 7.692, 21.249], [7.663, 4.263, 19.048], [5.515, 9.442, 23.057], [7.954, 5.946, 22.996], [9.078, 9.354, 19.363], [7.925, 7.69, 21.042], [6.46, 7.492, 17.341], [6.479, 5.946, 19.344], [5.193, 0.692, 21.242], [-0.178, 2.387, 17.839], [5.248, 9.333, 17.594], [7.509, 7.525, 15.256], [5.819, 9.302, 15.596], [4.111, 6.577, 14.812], [1.163, 0.861, 17.306], [9.257, 4.994, 10.181], [8.94, 5.467, 15.548], [8.71, 5.27, 12.562], [8.057, 0.436, 14.304], [7.766, 3.806, 15.79], [10.354, 4.39, 13.951], [0.94, 1.271, 11.443], [10.5, 1.587, 13.628], [4.79, 5.968, 13.024], [0.499, 5.741, 12.133], [6.311, 0.647, 15.108], [2.456, 7.382, 15.459], [3.042, 4.986, 12.64], [1.869, 0.538, 14.983], [2.162, 8.855, 14.088], [9.376, 2.359, 15.768]]}, "run_times": ["melt and quench of 2 cells with the learned potential PET-MAD, 64 runs (164 atoms): 2,916 to 5,098 s each on 4 vCPUs (AMD EPYC, Intel Xeon).", "r²SCAN relaxation, 128 runs (164 atoms): 119 to 1,020 s each on 16 vCPUs (AMD EPYC, Intel Xeon).", "HSE06 single point, 2 runs (164 atoms): 821 to 843 s each on 16 vCPUs (Intel Xeon)."]}